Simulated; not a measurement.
{"formula": "MgTeO4", "space_group": "P2/c", "property": "phonon spectrum", "method": {"name": "harmonic phonons by finite displacements in r²SCAN", "program": "The DFT code for the forces and phonopy 4.13 for the interpolation, with our own scripts for the force constants and sums", "known_error": "In our tests of r²SCAN on insulators without moments, the highest optical frequency at Γ, without any longitudinal shift, was typically 1.3% from the measured one (91 crystals) and the entropy at 298 K 1.2% (62), with nine in ten within about 6 and 4%, but one soft polar mode was 30% too low."}, "notes": ["The force constants are from frozen waves at 8 distinct wavevectors, on a superlattice that is at least 9 Å across.", "The LO–TO splitting is from Born charges and ε∞ found by perturbation theory with r²SCAN.", "The optical frequencies at Γ are without the shift of the longitudinal modes.", "On a superlattice under 10 Å across the displacements may be off by 5% or more, since it has few of the long waves on which they rest.", "The sums over the modes are given whether or not the crystal survives to each temperature, and leave out anharmonicity and thermal expansion.", "An instability between the calculated wavevectors could be missed, as could a weak one to a uniform strain.", "The Debye temperature is that of a Debye spectrum with the same mean frequency, and can lie far from the usual one, which rests on the sound waves.", "The dispersion's lines are in the reciprocal axes of the conventional cell, and run from Γ up to the wave that doubles the primitive cell. A point with * is interpolated, which is least sure for the lowest branches, and can make a real mode imaginary. At ζ = 0 the longitudinal modes have their shift for that direction. On a superlattice under 10 Å across, a low mode with * can be off by half or more, as one was in our test of HfVGe.", "Wavevectors q are in the reciprocal axes of the conventional cell.", "The values leave out spin–orbit coupling.", "The remaining notes are on the crystal's structure and ground state.", "The gap in r²SCAN is typically 20 to 30% too narrow, by our tests."], "values": {"has_imaginary_modes": false, "highest_frequency_cm-1": 851, "optical_frequencies_at_gamma_cm-1": [165, 197, 206, 209, 234, 246, 272, 274, 283, 302, 318, 326, 331, 368, 371, 395, 421, 430, 430, 467, 488, 521, 536, 547, 561, 565, 618, 666, 689, 754, 773, 786, 821], "highest_longitudinal_frequency_at_gamma_cm-1": 851, "frequencies_at_zone_boundary_cm-1": {"q = (0, 1/2, 0)": [94, 113, 117, 140, 164, 215, 223, 239, 271, 286, 286, 297, 313, 317, 325, 335, 368, 376, 401, 418, 439, 448, 456, 477, 536, 536, 556, 567, 579, 670, 670, 691, 754, 784, 826, 829], "q = (1/2, 0, 0)": [99, 112, 160, 164, 195, 205, 234, 251, 255, 263, 268, 273, 288, 308, 332, 340, 352, 354, 380, 399, 431, 469, 475, 499, 516, 537, 545, 546, 612, 622, 665, 694, 755, 797, 806, 846], "q = (1/2, 1/2, 0)": [103, 109, 124, 173, 208, 210, 229, 248, 254, 280, 283, 286, 293, 300, 302, 333, 354, 371, 377, 421, 428, 450, 472, 484, 532, 532, 554, 569, 627, 629, 667, 696, 754, 769, 826, 836], "q = (0, 0, 1/2)": [106, 106, 146, 146, 194, 194, 222, 222, 270, 270, 275, 275, 283, 283, 318, 318, 374, 374, 390, 390, 437, 437, 516, 516, 542, 542, 555, 555, 638, 638, 678, 678, 788, 788, 802, 802], "q = (1/2, 0, 1/2)": [125, 125, 147, 147, 199, 199, 223, 223, 247, 247, 286, 286, 308, 308, 338, 338, 346, 346, 389, 389, 461, 461, 488, 488, 526, 526, 569, 569, 612, 612, 684, 684, 766, 766, 817, 817], "q = (0, 1/2, 1/2)": [131, 131, 158, 158, 218, 218, 225, 225, 257, 257, 272, 272, 297, 297, 335, 335, 354, 354, 386, 386, 450, 450, 488, 488, 541, 541, 583, 583, 625, 625, 683, 683, 772, 772, 817, 817], "q = (1/2, 1/2, 1/2)": [131, 131, 154, 154, 198, 198, 226, 226, 244, 244, 274, 274, 300, 300, 336, 336, 360, 360, 421, 421, 439, 439, 479, 479, 547, 547, 580, 580, 598, 598, 685, 685, 770, 770, 815, 815]}, "dispersion_cm-1": {"(ζ, 0, 0)": {"ζ = 0": [0, 0, 0, 165, 197, 207, 209, 235, 246, 274, 283, 302, 318, 326, 331, 333, 368, 387, 395, 430, 430, 445, 467, 488, 521, 536, 547, 565, 598, 618, 666, 689, 773, 786, 821, 838], "ζ = 1/4*": [66, 70, 108, 168, 197, 205, 222, 231, 250, 271, 289, 295, 296, 315, 326, 341, 361, 371, 393, 403, 429, 466, 467, 495, 525, 529, 547, 554, 611, 616, 666, 692, 762, 794, 812, 843], "ζ = 1/2": [99, 112, 160, 164, 195, 205, 234, 251, 255, 263, 268, 273, 288, 308, 332, 340, 352, 354, 380, 399, 431, 469, 475, 499, 516, 537, 545, 546, 612, 622, 665, 694, 755, 797, 806, 846]}, "(0, ζ, 0)": {"ζ = 0": [0, 0, 0, 165, 197, 206, 209, 235, 246, 272, 274, 302, 305, 326, 331, 338, 371, 395, 408, 421, 430, 430, 467, 516, 521, 536, 547, 561, 585, 666, 669, 689, 754, 786, 821, 833], "ζ = 1/4*": [57, 60, 92, 152, 194, 210, 211, 237, 251, 285, 292, 297, 302, 322, 325, 338, 360, 396, 412, 416, 432, 434, 461, 498, 526, 539, 559, 559, 582, 668, 670, 690, 754, 785, 822, 831], "ζ = 1/2": [94, 113, 117, 140, 164, 215, 223, 239, 271, 286, 286, 297, 313, 317, 325, 335, 368, 376, 401, 418, 439, 448, 456, 477, 536, 536, 556, 567, 579, 670, 670, 691, 754, 784, 826, 829]}, "(0, 0, ζ)": {"ζ = 0": [0, 0, 0, 165, 197, 209, 209, 246, 246, 272, 274, 283, 302, 318, 326, 331, 368, 386, 395, 430, 430, 467, 488, 509, 521, 540, 547, 565, 618, 657, 666, 689, 773, 786, 804, 821], "ζ = 1/4*": [64, 65, 115, 168, 187, 212, 214, 228, 235, 249, 269, 295, 304, 311, 325, 342, 363, 371, 402, 403, 429, 454, 506, 511, 528, 541, 553, 564, 625, 649, 671, 686, 777, 791, 799, 815], "ζ = 1/2": [106, 106, 146, 146, 194, 194, 222, 222, 270, 270, 275, 275, 283, 283, 318, 318, 374, 374, 390, 390, 437, 437, 516, 516, 542, 542, 555, 555, 638, 638, 678, 678, 788, 788, 802, 802]}}, "density_of_states": {"bin_width_cm-1": 50, "percent_of_modes": [0, 2, 6, 4, 11, 11, 10, 8, 6, 7, 7, 6, 4, 6, 0, 6, 5, 0]}, "mean_frequency_cm-1": 419, "mean_frequency_by_element_cm-1": {"Mg": 316, "Te": 256, "O": 485}, "debye_temperature_of_the_mean_frequency_K": 803, "widest_gap_cm-1": 42, "branch_groups": [{"branches": 32, "range_cm-1": [0, 712], "kinetic_energy_percent": {"O": 64, "Mg": 19, "Te": 18}}, {"branches": 4, "range_cm-1": [754, 851], "kinetic_energy_percent": {"O": 92}}], "zero_point_energy_meV_per_atom": 77.9, "vibrational_free_energy_meV_per_atom": {"50 K": 78, "100 K": 77, "200 K": 71, "298 K": 58, "600 K": -13, "1000 K": -163}, "vibrational_entropy_J_per_K_mol_atoms": {"50 K": 0.5, "100 K": 2.7, "200 K": 9.1, "298 K": 15.3, "600 K": 29.6, "1000 K": 41.6}, "isochoric_heat_capacity_J_per_K_mol_atoms": {"50 K": 1.4, "100 K": 5.6, "200 K": 13.2, "298 K": 17.7, "600 K": 22.6, "1000 K": 24.0}, "isochoric_specific_heat_at_298_K_J_per_g_K": 0.491, "mean_on_site_force_constant_N_per_m": {"Mg": 159, "Te": 747, "O": 259}, "rms_displacement_along_one_axis_at_298_K_Å": {"Mg": 0.073, "Te": 0.053, "O": 0.073}, "rms_displacement_along_one_axis_at_0_K_Å": {"Mg": 0.05, "Te": 0.028, "O": 0.052}, "rms_displacement_by_axis_at_298_K_Å": {"Mg": {"a": 0.075, "b": 0.075, "c": 0.069}, "Te": {"a": 0.056, "b": 0.053, "c": 0.05}, "O": {"a": 0.075, "b": 0.073, "c": 0.07}}}, "structure": {"cell": {"a": 4.689, "b": 5.599, "c": 5.038, "beta": 93.11}, "sites": [["Mg", "2e", 0, 0.1525, 0.25], ["Te", "2f", 0.5, 0.6662, 0.25], ["O", "4g", 0.24, 0.1229, 0.5949], ["O", "4g", 0.2818, 0.395, 0.0665]], "relaxed_in": "r²SCAN", "starting_structure": "a calculated one from the Materials Project"}, "ground_state": {"method": "r²SCAN", "program": "dft", "energy_above_hull_meV_per_atom": 0, "magnetic_order": "none"}, "notes_on_the_results": {"notes": ["The zone's boundary is listed only where a wave doubles the cell. The softest mode there has 78% of its kinetic energy on Te and 20% on O, and moves the atoms mostly along c."]}, "run_times": {"this_property": ["r²SCAN single point, 21 runs (12 atoms, 128 k-points): 14 to 21 s each on 4 vCPUs (AMD EPYC), summing to 6.3 min.", "r²SCAN single point, 64 runs (24 atoms): from 9 s to 16 s (both of those: 64 k-points) on 16 vCPUs (AMD EPYC), summing to 13 min.", "r²SCAN DFPT permittivity and Born charges with their ground state (12 atoms, 108 k-points, further k-points of its own for the field's response): 20 s on 4 vCPUs (AMD EPYC 9R45).", "phonopy, phonon spectrum and thermal properties from given force constants (12 atoms): 4 s on 4 vCPUs (AMD EPYC).", "phonopy, phonon density of states from given force constants (12 atoms): 2 s on 4 vCPUs (AMD EPYC).", "phonopy, phonon dispersion from given force constants (12 atoms): 2 s on 4 vCPUs (AMD EPYC).", "Together these used 3.9 vCPU-hours."]}}